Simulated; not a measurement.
{"formula": "Hf3GeO8", "space_group": "P-43m", "property": "point defect", "of": {"defect": "Ge on Hf's site"}, "method": {"name": "DD-RSH-CAM supercell at one k-point, with the atoms held where r²SCAN left them after a search in PBEsol, and corrected for its size", "program": "VASP 6.6.1, with our DFT code for the band gap and the permittivities, and pydefect 0.10.1 for the correction", "known_error": "This sort of defect wasn't checked systematically, but donors' levels deeper than 0.1 eV were 0.4 eV from measured ones on average, and anion vacancies' 0.2 eV."}, "notes": ["An electron that might trap itself beside it wasn't sought. This Ge has no valence electron left to give once the defect's charge is 0, so at +2 the further holes are on the host's atoms. Only the nearest neighbours are listed, so longer bonds may be left out.", "The remaining notes are on the crystal's structure and ground state.", "The gap in r²SCAN is typically 20 to 30% too narrow, by our tests."], "caution": "Some of these results are doubtful; see the notes after them.", "structure": {"cell": {"a": 5.036}, "sites": [["Hf", "3c", 0, 0.5, 0.5], ["Ge", "1a", 0, 0, 0], ["O", "4e", 0.2043, 0.2043, 0.2043], ["O", "4e", 0.6997, 0.6997, 0.6997]], "relaxed_in": "r²SCAN", "starting_structure": "a calculated one from the Alexandria database"}, "values": {"host_band_gap_eV": 7.2, "stable_charges": [2, 0, -2], "further_charges_may_be_stable": true, "transition_levels": [{"charges": "+2/0", "above_valence_band_eV": 1.6, "below_conduction_band_eV": 5.6}, {"charges": "0/-2", "above_valence_band_eV": 4.67, "below_conduction_band_eV": 2.53}]}, "ground_state": {"method": "r²SCAN", "program": "our DFT code", "energy_above_hull_meV_per_atom": 13, "magnetic_order": "none"}, "notes_on_the_results": {"notes": ["Charges from +2 to −2 were calculated, in a supercell of 96 atoms whose images lie 10.1 Å apart. There, at one mean-value k-point, away from Γ, VASP relaxed 17 defect structures with PBEsol, and then, with r²SCAN, the best at each charge that the defect held. A relaxation stops, often at its first step in the second functional, once it is predicted to gain under 4 meV more in the first or 8 meV in the second, and that gain is counted. One that runs out of steps may have up to 50 meV left. The size correction (after Kumagai and Oba) uses a static permittivity of 19.7.", "VASP then ran DD-RSH-CAM on five of the defect's structures and on the perfect cell, with the atoms held. Those are the states that were stable in r²SCAN or might become so, and the hybrid hasn't tested any other charge. The valence-band top is the perfect cell's highest level, moved by r²SCAN's step from its k-point to the true top, and the gap of 7.2 eV is DD-RSH-CAM's by our DFT code. These values leave out spin–orbit coupling, which hardly changes the ground state's gap. DD-RSH-CAM's share of exact exchange falls from 100% at short range to 22% at long range, which is the inverse of the crystal's electronic permittivity, and is half way between at 0.3 Å. Where a band edge is made of d levels whose shell isn't full, DD-RSH-CAM's gap can be far too wide: by 1 to 3 eV in the monoxides from MnO to NiO (Liu et al., 2020, J. Phys.: Condens. Matter 32, 015502). In our tests it is 0.7 eV too wide in TiO₂, whose shell is empty, and in LiCoO₂, whose cobalt has no moment, it is 6.5 eV where HSE06 gives 4.2.", "As the Fermi level rises through the gap, the defect's charge goes from +2 to 0, then −2. (+2/0) lies 1.60 eV above the valence-band top and 5.60 eV below the conduction-band bottom. It takes more than one electron at once, but there the charge +1 lies 0.02 eV higher, so near that a negative U isn't shown. (0/−2) lies 4.67 eV above the valence-band top and 2.53 eV below the conduction-band bottom. It takes more than one electron at once (negative U), and there the charge −1 lies 0.62 eV higher.", "Counting from the valence-band top, the study from r²SCAN's energies, in HSE06's gap of 6.1 eV, has (+2/+1) unsettled at 0.43 eV; (+1/0) at 0.92 eV; (0/−2) at 3.92 eV. That puts (+1/0) 5.18 eV and (0/−2) 2.19 eV below HSE06's conduction-band bottom. That study's energy at a charge of +1 isn't plain r²SCAN's, whose self-interaction tends to spread a carrier. The trapped hole's energy is taken from its orbital, as calculated in the same structure without that carrier.", "At a charge of 0, it has 6 O at 1.85 to 2.53 Å, where Hf had 8 O at 2.08 to 2.34 Å (of which 2 O are now 2.62 Å away). At a charge of −2, it has 8 O at 2.15 to 2.53 Å, where Hf had 8 O at 2.08 to 2.34 Å. At a charge of +2, it has 6 O at 1.77 to 2.11 Å, where Hf had 8 O at 2.08 to 2.34 Å (of which 2 O are now 2.96 Å away), and lies 0.5 Å off the site, and two O have formed a bond of 1.55 Å.", "At a charge of +2, DD-RSH-CAM leaves a force of 1.4 eV/Å, net of any in the perfect cell, on an atom, so that state might gain up to some tenths of an eV by relaxing. With self-interaction taken out, the study in r²SCAN traps a hole 0.92 eV from the valence-band top, at a charge of +1. Methods can differ by half an eV or more on such a carrier, even on one structure.", "In the study in r²SCAN, the last hole at a charge of +2 is bound hardly more deeply, if at all, than one that traps itself in the perfect crystal, which gains 0.71 eV with its self-interaction avoided. So it may belong or pass to the host, and that charge may not be stable.", "Another form of this crystal is 1 meV per atom lower, so this one may be unstable to a distortion that this supercell can't hold."]}, "run_times": {"this_property": ["Our DFT code, r²SCAN DFPT permittivity and Born charges with their ground state (12 atoms, 5×5×5 k-mesh, further k-points of its own for the field's response): 11 s on 4 vCPUs (AMD EPYC).", "Our DFT code, RPA@r²SCAN dielectric matrix at one q-point with its ground state (12 atoms, 4 k-points, 1,147 empty bands, 150 eV screening cutoff): 10 s on 16 vCPUs (AMD EPYC).", "Our DFT code, DD-RSH-CAM single point (12 atoms, 54 k-points): 23 s on 16 vCPUs (AMD EPYC).", "Our DFT code, DD-RSH-CAM's screened stand-in single point with band energies (12 atoms, 54 k-points, bands at 1 k-point): 32 s on 16 vCPUs (AMD EPYC).", "Our DFT code, r²SCAN single point (12 atoms, 5×5×5 k-mesh): 7 s on 4 vCPUs (AMD EPYC).", "Our DFT code, HSE06 single point with band energies (12 atoms, 54 k-points, bands at 1 k-point): 20 s on 16 vCPUs (AMD EPYC).", "Our DFT code, r²SCAN single point with band energies (12 atoms, 128 k-points, bands at 4 k-points): 7 s on 4 vCPUs (AMD EPYC).", "Our DFT code, r²SCAN DFPT Γ-point phonons, permittivity and Born charges with their ground state (12 atoms, 5×5×5 k-mesh, further k-points of its own for the field's response): 22 s on 16 vCPUs (AMD EPYC).", "pydefect, finite-size charge corrections, 27 runs: 2 to 7 s each on 4 vCPUs, summing to 95 s.", "Its runs, timed or not, include those on the perfect crystal, and the semilocal search for the defect's structures."]}}